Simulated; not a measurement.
{"formula": "Ti2Ni9Pd", "space_group": "P4/mmm", "property": "orbital make-up of the electronic states", "method": {"name": "r²SCAN, with Löwdin's projections of the states", "program": "our DFT code", "known_error": "In our tests on 61 crystals, our DFT code and VASP agreed within 0.05 eV on a centre and 1 point on a share nine times in ten, but another choice of orbitals often changes a share by 10 to 60% of itself, and typically moves a centre by 0.1 eV, or by 0.3 for an early metal's d and 0.7 for a metal's p."}, "notes": ["Our DFT code projects the states on free atoms' orbitals, made orthogonal by Löwdin's method, and our own script averages over energy, so counts and shares are approximate.", "A shell's centre is the mean energy of the middle 80% of its filled states, over all its element's atoms, and its marks are the means around their 10% and 90% points. Its count includes its share of the bonds, so a formally empty shell has one too.", "Energies are from the Fermi level, and states are counted down to −12 eV, or −17 for Ti 3d. A shell may have gaps between its marks, so its centre is a mean and needn't be a level. Weight in a distant band can pull a mark far out, and the centre too.", "Densities of states are of both spins, and are converged to about 5%, except beside narrow peaks and in dips. Those at the Fermi level are averaged over about 0.1 eV, so beside a steep edge they take in its tail.", "The rest of the states lies in shells that aren't named, such as most elements' outer s, or in no orbital, as between the atoms. Most metals' empty p shells aren't projected on, so their neighbours' counts and shares take in part of that weight.", "The remaining notes are on the crystal's structure and ground state.", "r²SCAN can give a metal moments that are too large, or that the real one lacks, and can choose the wrong order."], "caution": "The crystal's structure or ground state is in some doubt; see the notes after the results.", "values": {"filled_shells": {"Ti 3d": {"electrons_per_atom": 3.0, "centre_eV": -2.79, "lower_mark_eV": -4.7, "upper_mark_eV": -0.9}, "Ni 3d": {"electrons_per_atom": 8.8, "centre_eV": -2.06, "lower_mark_eV": -3.9, "upper_mark_eV": -0.7}, "Pd 4d": {"electrons_per_atom": 9.4, "centre_eV": -3.4, "lower_mark_eV": -5.1, "upper_mark_eV": -0.7}}, "states_at_the_fermi_level_per_eV_per_atom": 0.85, "mean_states_per_eV_per_atom_in_ranges_from_the_fermi_level": {"−1.5 to 0 eV": 1.76, "−0.3 to 0 eV": 0.99, "0 to 0.3 eV": 0.65, "0 to 1.5 eV": 0.85}, "shares_at_the_fermi_level_percent": {"Ni 3d": 76, "Pd 4d": 8, "Ti 3d": 7, "the rest": 10}, "states_at_the_fermi_level_per_eV_per_atom_of_its_element": {"Ti 3d": 0.35, "Ni 3d": 0.86, "Pd 4d": 0.77}}, "structure": {"cell": {"a": 3.583, "c": 10.754}, "sites": [["Ti", "2g", 0, 0, 0.3323], ["Ni", "1c", 0.5, 0.5, 0], ["Ni", "2e", 0, 0.5, 0.5], ["Ni", "2h", 0.5, 0.5, 0.3364], ["Ni", "4i", 0, 0.5, 0.1713], ["Pd", "1a", 0, 0, 0]], "relaxed_in": "r²SCAN", "starting_structure": "a calculated one from the Alexandria database"}, "ground_state": {"method": "r²SCAN", "program": "our DFT code", "energy_above_hull_meV_per_atom": 69, "magnetic_order": "ferromagnetic", "kind_of_order_is_decided_in_this_method": false}, "notes_on_the_results": {"notes": ["Within 1.5 eV of the Fermi level the density of states, per eV and atom and averaged over about 0.1 eV, is highest (2.65) at the lower end of that range. Within 1.5 eV of the Fermi level it is lowest (0.21) at +0.60 eV.", "The remaining notes are on the crystal's structure and ground state.", "The magnetic order is undecided, since the lowest states are too close to rank with confidence."]}, "run_times": {"this_property": ["Our DFT code, r²SCAN single point with density of states (12 atoms, 400 k-points, 1,944-point k-mesh for the density of states, spin-polarised): 2.0 min on 16 vCPUs (Intel Xeon)."]}}